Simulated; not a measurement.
{"formula": "Sn5O2(PO4)2", "space_group": "P-1", "property": "lattice thermal conductivity", "of": {"temperature_K": 300}, "method": {"name": "the phonons' Boltzmann equation with three-phonon, four-phonon and isotope scattering, and wave-like tunnelling between branches, on forces from r²SCAN", "program": "The DFT code, phono3py 4.13 and FourPhonon 1.3, with our own scripts for the force constants", "known_error": "In our test of r²SCAN near 300 K on 7 crystals with such strongly damped phonons, it was typically a factor of 1.4 from the measured value, and mostly too low."}, "notes": ["The crystal is taken as perfectly ordered, and any mixing of its elements on one kind of site, as in a solid solution, would usually lower the conductivity, and greatly if their masses differ widely.", "The conductivity is a mean over directions, for the perfect lattice as it is at 0 K, whether or not that survives to this temperature.", "The force constants were fitted to the forces in 142 randomly displaced supercells, with Born charges found by perturbation theory with r²SCAN.", "The strongest bonds set the cubic forces' share, which says little of a loosely held atom.", "The carriers' medians are weighted by the heat that each mode carries, and that of the free path needn't be the product of the other two. These medians follow whichever modes still carry the heat, so more scattering can raise them.", "Branches are counted from the lowest at each wavevector.", "The phonons' mesh has 147 wavevectors, and a listed mode's share of the heat is that of all its equivalent wavevectors together. The modes nearest Γ also stand for the longer waves that the mesh misses, so their shares, and those of the lowest frequencies, depend on the mesh. The four-phonon rates are sampled at random, so the lifetime and share of a mode that is scattered mostly that way can be far off.", "Tunnelling between branches is in the conductivity, and is left out of the shares of the heat and of the medians.", "An element's sites are numbered in the order in which the structure lists them.", "Wavevectors q are in the reciprocal axes of the conventional cell.", "The values leave out spin–orbit coupling.", "The remaining notes are on the crystal's structure and ground state.", "The gap in r²SCAN is typically 20 to 30% too narrow, by our tests."], "caution": "Some of these results are doubtful; see the notes after them.", "structure": {"cell": {"a": 7.209, "b": 7.233, "c": 12.994, "alpha": 88.56, "beta": 86.54, "gamma": 61.73}, "sites": [["Sn", "2i", -0.0023, 0.3064, 0.3349], ["Sn", "2i", 0.062, 0.7664, 0.3684], ["Sn", "2i", 0.1964, 0.194, 0.8819], ["Sn", "2i", 0.325, 0.6928, 0.1249], ["Sn", "2i", 0.4432, 0.7828, 0.6414], ["P", "2i", 0.0617, 0.8029, 0.8954], ["P", "2i", 0.4768, 0.2385, 0.6223], ["O", "2i", 0.061, 0.7084, 0.212], ["O", "2i", 0.0792, 0.7089, 0.0062], ["O", "2i", 0.1112, 0.6266, 0.8172], ["O", "2i", 0.1154, 0.9093, 0.6494], ["O", "2i", 0.1673, 0.025, 0.1144], ["O", "2i", 0.2232, 0.8839, 0.8808], ["O", "2i", 0.3194, 0.4737, 0.6134], ["O", "2i", 0.3473, 0.7908, 0.3051], ["O", "2i", 0.3582, 0.1197, 0.6655], ["O", "2i", 0.4105, 0.8519, 0.4824]], "relaxed_in": "r²SCAN", "starting_structure": "a calculated one from the Materials Project"}, "values": {"conductivity_W_per_m_K": 0.67, "conductivity_by_axis_W_per_m_K": {"a": 0.67, "b": 0.76, "c": 0.64}, "principal_conductivities_W_per_m_K": [0.59, 0.64, 0.78], "isotopically_pure_conductivity_W_per_m_K": 0.67, "conductivity_in_100_nm_grains_W_per_m_K": 0.61, "conductivity_by_axis_within_one_100_nm_grain_W_per_m_K": {"a": 0.6, "b": 0.67, "c": 0.6}, "frequency_below_which_heat_is_carried_in_100_nm_grains_cm-1": {"50%": 29, "90%": 190}, "percent_of_heat_by_the_lowest_three_branches_in_100_nm_grains": 59, "lattice_thermal_diffusivity_mm2_per_s": 0.38, "isochoric_heat_capacity_MJ_per_m3_K": 1.75, "heat_carriers": {"median_free_path_nm": 9.6, "median_speed_km_per_s": 1.4, "median_lifetime_ps": 7.4, "percent_of_heat_capacity_that_carries_half_the_heat": 0.74}, "frequency_below_which_heat_is_carried_cm-1": {"50%": 26, "90%": 158}, "percent_of_heat_by_frequency_cm-1": {"0 to 50": 78, "50 to 100": 9, "100 to 150": 3, "150 to 200": 2, "200 to 250": 2, "250 to 300": 1, "over 300": 5}, "percent_of_heat_by_branch": {"1": 19, "2": 28, "3": 17, "4": 6, "5": 4, "6": 2, "7 to 102": 23}, "modes_that_carry_the_most_heat": [{"branch": 3, "at": "q = (0, 1/7, 0)", "equivalent_wavevectors": 2, "frequency_cm-1": 21, "speed_km_per_s": 2.4, "lifetime_ps": 19, "percent_of_heat": 4.1}, {"branch": 2, "at": "q = (0, 1/7, 0)", "equivalent_wavevectors": 2, "frequency_cm-1": 13, "speed_km_per_s": 1.6, "lifetime_ps": 42, "percent_of_heat": 4.0}, {"branch": 3, "at": "q = (1/7, 1/7, 0)", "equivalent_wavevectors": 2, "frequency_cm-1": 22, "speed_km_per_s": 2.4, "lifetime_ps": 14, "percent_of_heat": 3.1}, {"branch": 2, "at": "q = (1/7, 0, 0)", "equivalent_wavevectors": 2, "frequency_cm-1": 13, "speed_km_per_s": 1.7, "lifetime_ps": 29, "percent_of_heat": 3.0}, {"branch": 2, "at": "q = (0, 0, 1/3)", "equivalent_wavevectors": 2, "frequency_cm-1": 12, "speed_km_per_s": 1.5, "lifetime_ps": 27, "percent_of_heat": 3.0}, {"branch": 2, "at": "q = (1/7, 1/7, 0)", "equivalent_wavevectors": 2, "frequency_cm-1": 15, "speed_km_per_s": 1.8, "lifetime_ps": 23, "percent_of_heat": 2.7}, {"branch": 3, "at": "q = (1/7, 0, 0)", "equivalent_wavevectors": 2, "frequency_cm-1": 20, "speed_km_per_s": 2.3, "lifetime_ps": 11, "percent_of_heat": 2.2}, {"branch": 4, "at": "q = (0, 1/7, 1/3)", "equivalent_wavevectors": 2, "frequency_cm-1": 31, "speed_km_per_s": 2.1, "lifetime_ps": 9.2, "percent_of_heat": 1.5}], "heat_capacity_weighted_anharmonic_linewidth_percent_of_frequency": 4.5, "cubic_forces_at_classical_thermal_displacements_percent_of_harmonic": 14, "four_phonon_percent_of_heat_carrying_phonons_scattering": 26, "tunnelling_percent_of_conductivity": 36}, "ground_state": {"method": "r²SCAN", "program": "dft", "energy_above_hull_meV_per_atom": 0, "magnetic_order": "none"}, "notes_on_the_results": {"notes": ["The direction of the lowest principal value lies 28° from the normal to b and c.", "The conductivity would be 27% higher without four-phonon scattering, and unchanged in the relaxation-time approximation.", "Our own correction for the longest sound waves, which phono3py's mesh samples poorly, gives 11% of the conductivity.", "The grains' walls are taken to scatter every phonon. The conductivity in grains includes 0.24 W/(m K) of tunnelling, which was calculated again with the walls' scattering added to the modes' widths. The values by axis within one grain include tunnelling.", "Tunnelling isn't calculated again for the mean values without four-phonon scattering and with one isotope of each element, but is held at 0.24 W/(m K).", "By the fitted force constants, the lowest optical mode at Γ is 31 cm⁻¹, with 79% of its kinetic energy on Sn (27% on Sn2 and 16% on Sn5) and 17% on O; and the lowest mode of the waves that double the cell, at q = (0, 0, 1/2), is 12 cm⁻¹, with 76% of its kinetic energy on Sn (24% on Sn5 and 22% on Sn1) and 18% on O. Under 40 cm⁻¹ the fit can be off by tens of cm⁻¹, and can hide a weak instability. A mode can be low because its atoms are heavy, so these shares needn't show which atom is held most loosely.", "At 300 K its phonons are strongly damped. Heat then also shifts their frequencies, which is left out, and can change the value by a third or more.", "A separate calculation of its harmonic spectrum, by frozen waves, found no imaginary mode at its own wavevectors."]}, "run_times": {"this_property": ["Drawing of randomly displaced supercells: 6 s on 4 vCPUs (Intel Xeon).", "r²SCAN single point, 142 runs: from 8 s (102 atoms, 2 k-points) to 83 s (170 atoms, 2 k-points) on 16 vCPUs, summing to 69 min.", "r²SCAN single point, 4 runs (102 atoms, 1 k-point): 46 to 61 s each on 4 vCPUs (Intel Xeon), summing to 3.6 min.", "r²SCAN DFPT permittivity and Born charges with their ground state (34 atoms, 18 k-points, further k-points of its own for the field's response): 99 s on 16 vCPUs (Intel Xeon 6975P-C).", "phono3py and FourPhonon, phonon Boltzmann transport with three-phonon scattering and randomly sampled four-phonon processes, after a fit of force constants to given forces (34 atoms, 147 three-phonon q-points): 37 min on 32 vCPUs (AMD EPYC).", "Together these used 39 vCPU-hours."]}}